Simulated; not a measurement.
{"formula": "YOCl", "space_group": "R-3m", "property": "electronic permittivity and Born charges", "method": {"name": "HSE06 perturbation theory, with the ions held, on the structure from r²SCAN+rVV10", "program": "dft", "known_error": "In our tests of HSE06 on 19 crystals without moments, the electronic permittivity was typically 2% from the measured one, and at worst 35% too low."}, "notes": ["The indices and the reflectance, at normal incidence, hold well below the gap and above the vibrations, and the polarisability is by Clausius and Mossotti's relation. A single permittivity is a mean over directions, and the single index and the reflectance follow from the mean electronic permittivity. The principal indices are listed lowest first, and the birefringence is their spread.", "Tensors have x along a and y in the plane of a and b, and a Born tensor is that of the atom at its site's listed position, with a row for each direction of the field.", "The structure's stability wasn't tested in HSE06.", "The remaining notes are on the crystal's structure and ground state.", "The gap in r²SCAN+rVV10 is typically 20 to 30% too narrow, by our tests."], "values": {"electronic_permittivity": 3.27, "refractive_index": 1.81, "principal_refractive_indices": [1.747, 1.837, 1.837], "birefringence": 0.09, "reflectance_below_the_gap": 0.083, "electronic_polarisability_Å3_per_formula_unit": 5.92, "electronic_permittivity_tensor": [[3.37, 0, 0], [0, 3.37, 0], [0, 0, 3.05]], "born_charges_e": [{"site": "Y", "mean": 3.4, "tensor": [[3.7, 0, 0], [0, 3.7, 0], [0, 0, 2.79]]}, {"site": "O", "mean": -2.3, "tensor": [[-2.52, 0, 0], [0, -2.52, 0], [0, 0, -1.85]]}, {"site": "Cl", "mean": -1.1, "tensor": [[-1.18, 0, 0], [0, -1.18, 0], [0, 0, -0.94]]}]}, "structure": {"cell": {"a": 3.782, "c": 27.903}, "sites": [["Y", "6c", 0, 0, 0.2178], ["O", "6c", 0, 0, 0.1364], ["Cl", "6c", 0, 0, 0.387]], "relaxed_in": "r²SCAN+rVV10", "starting_structure": "a calculated one from the Materials Project"}, "ground_state": {"method": "r²SCAN+rVV10", "program": "dft", "energy_above_hull_meV_per_atom": 0, "magnetic_order": "none"}, "run_times": {"this_property": ["HSE06 single point (6 atoms, 25 k-points): 6 s on 16 vCPUs (AMD EPYC).", "HSE06 DFPT permittivity and Born charges with their ground state (6 atoms, 25 k-points, further k-points of its own for the field's response): 20 s on 16 vCPUs (AMD EPYC).", "Together these used 6.9 vCPU-minutes."]}}